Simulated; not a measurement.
{"formula": "WO(P2O7)", "space_group": "C2/m", "property": "point defect", "of": {"defect": "S on O's site", "site": ["O", "4i", 0.0126, 0, 0.7554]}, "method": {"name": "r²SCAN+rVV10 supercell at one k-point, searched from several starting structures in PBEsol, relaxed in VASP, given its energies by single points in our DFT code, corrected for its size, and set against HSE06's band edges", "program": "VASP 6.6.1 for the supercells' structures, with our DFT code for their energies, our DFT code for the band edges and the permittivity, and pydefect 0.10.1 for the correction", "known_error": "This sort of defect wasn't checked systematically, but donors' levels deeper than 0.1 eV were 0.4 eV from measured ones on average, and anion vacancies' 0.6 eV, and localised holes were up to 0.8 eV too deep; formation energies were 0.5 eV off for Schottky and Frenkel pairs, nearly all in halides, and a like calculation of neutral oxygen vacancies was 0.8 eV off. All those tests but the oxygen vacancies' had VASP's energies for the supercells, and not our DFT code's. The cells weren't relaxed again in our DFT code, which would usually change the energies only slightly."}, "notes": ["The remaining notes are on the crystal's structure and ground state.", "The gap in r²SCAN+rVV10 is typically 20 to 30% too narrow, by our tests."], "values": {"host_band_gap_eV": 3.59, "stable_charges": null, "transition_levels": [{"charges": "+4/+1", "above_valence_band_eV": null, "below_conduction_band_eV": null}, {"charges": "+1/0", "above_valence_band_eV": 1.32, "below_conduction_band_eV": 2.28, "kind": "hole localised at the defect"}], "formation_energy_with_fermi_level_at_valence_band_top_eV": {"+4": null, "+3": null, "+2": null, "+1": -0.67, "0": 0.65}, "formation_energy_with_fermi_level_in_mid_gap_eV": 0.65, "growth_for_these_energies": {"favours_the_defect": "most", "chemical_potentials_from_elements_at_0_K_eV": {"S": 0.0, "O": -2.45}, "in_equilibrium_with": ["elemental S", "solid P₂O₅ from the Materials Project", "solid WS₂ from the Materials Project"]}, "unpaired_electrons": {"+4": null, "+1": 1, "0": 0}}, "structure": {"cell": {"a": 15.392, "b": 5.148, "c": 6.901, "beta": 102.55}, "sites": [["W", "4i", 0.0996, 0, 0.2943], ["P", "4i", 0.3365, 0, 0.9531], ["P", "4i", 0.3406, 0, 0.3866], ["O", "4i", 0.0126, 0, 0.7554], ["O", "4i", 0.2424, 0, 0.3611], ["O", "4i", 0.24, 0, 0.8814], ["O", "4i", 0.3733, 0, 0.1872], ["O", "8j", 0.112, 0.2648, 0.1089], ["O", "8j", 0.1142, 0.2621, 0.5012]], "relaxed_in": "r²SCAN+rVV10", "starting_structure": "a calculated one from the Materials Project"}, "ground_state": {"method": "r²SCAN+rVV10", "program": "our DFT code", "energy_above_hull_meV_per_atom": 0, "magnetic_order": "none"}, "notes_on_the_results": {"notes": ["Charges from +4 to −2 were calculated, in a supercell of 88 atoms whose images lie 9.5 Å apart. There, at one mean-value k-point, away from Γ, VASP relaxed 23 defect structures with PBEsol, and then, with r²SCAN+rVV10, the best at each charge that the defect held. A relaxation stops, often at its first step in the second functional, once it is predicted to gain under 4 meV more in the first or 8 meV in the second, and that gain is counted. One that runs out of steps may have up to 50 meV left. The size correction (after Kumagai and Oba) uses a static permittivity of 4.6 to 14.0 by axis. Of three sites it is on the one that is lowest at a charge of 0, by 0.91 and 1.10 eV in PBEsol. Its other charges were started only there, and on another site its levels may differ. Of the six sites that O has, only three were calculated.", "Aligned by the mean electrostatic potential, HSE06's valence-band top lies 0.76 eV below r²SCAN+rVV10's, and its conduction-band bottom 0.41 eV above r²SCAN+rVV10's, whose gap is 2.42 eV with the supercell's settings. These values leave out spin–orbit coupling, which hardly changes the ground state's gap. Unless it is said below, a deep level stays put while those edges move, so its depth changes by that edge's shift.", "The formation energies and levels are from single points in our DFT code with r²SCAN+rVV10, at the same k-point, on the structures that VASP relaxed: the perfect cell's and the defect's at charges of +4, +3, +2, +1 and 0, and also as the trapped hole distorts it. The elements' energies are our DFT code's too, as the chemical potentials are. The structures, the spins, the orbitals that decide which states count and the relaxation that follows a capture are VASP's. So are r²SCAN's own gap and band edges above, and the energy by which the perfect crystal traps a carrier, which therefore compares only roughly with the energies here.", "At the level (+1/0) the hole is localised on a single S (one with 1 W neighbour). Its energy is taken from the orbital that it empties, in the distorted cell with that orbital filled, since r²SCAN would spread it out, and moves with the valence-band top from r²SCAN to HSE06.", "At a charge of 0, it has 1 W at 2.06 Å, where O had 1 W at 1.69 Å, and lies 0.3 Å off the site. At a charge of +4, it has 2 O at 1.56 to 1.59 Å, where O had 1 W at 1.69 Å (of which 1 W is now 2.43 Å away), and lies 1.9 Å off the site, and one P atom has moved 1.1 Å away from the defect's site. At a charge of +1 the defect has the localised hole. 48% of its orbital is on one S, with 17% on one W and 20% in all on two O nearby. The S's bond to W, of 2.06 Å, lengthens by 0.13 Å.", "At a charge of +2 it or the atoms near it can rearrange, but the best such structure that was found didn't come out stable: it has 1 O at 1.76 Å, where O had 1 W at 1.69 Å (of which 1 W is now 2.38 Å away), and lies 0.7 Å off the site.", "Where this defect's charge is +4 or +3, an atom has left its site, or a carrier lies some way off, so the defect has no clear centre. The size correction's point charge is then put at whichever of several places, among the defect's parts, makes the correction largest. One point charge describes so extended a defect only roughly, so those energies and their levels are less sure.", "By this method a hole also traps itself in the perfect crystal, by 1.05 eV, so no more than the rest of its depth binds it to the defect.", "O₂ is taken as no richer than at 1000 K and 1 bar, and all else is at 0 K. With the Fermi level near enough to the valence-band top its energy is below zero, so it would form until it had pushed the Fermi level back.", "The size correction reaches 3.6 eV, so the energy at a charge of +4 and +3 is less sure. By this method, the last hole at a charge of +4 is bound hardly more deeply, if at all, than one that traps itself in the perfect crystal, which gains 1.05 eV with its self-interaction avoided. So it may belong or pass to the host, and that charge may not be stable. No charge more positive than +4 was calculated, though it may reach one, so a level may be missing, and the formation energy too high. An electron that might trap itself beside it wasn't sought. Only the nearest neighbours are listed, so longer bonds may be left out. In such a compound of W, HSE06's gap may be too wide as well as too narrow, and the levels' depths err with it. The edges' error also passes into the formation energies of charged states, and of those with a shallow or localised carrier.", "At one or more charges, the potentials at the distant atoms, on which the correction for the supercell's size is aligned, disagree among themselves. So that correction is unusually uncertain there, and the values that it's likeliest to spoil aren't given.", "With two or more holes, this defect may have a lower structure than the search found, since the atoms around it can then bond or move in more ways than were tried. So the values that this is likeliest to change aren't given, and the others are for the structures that were found."]}, "run_times": {"this_property": ["Our DFT code, r²SCAN single point (22 atoms, 48 k-points): 15 s on 4 vCPUs (AMD EPYC).", "Our DFT code, r²SCAN single point (22 atoms, 144 k-points): 9 s on 16 vCPUs (AMD EPYC).", "Our DFT code, r²SCAN single point with band energies, 2 runs (22 atoms, 48 k-points): 7 s (bands at 38 k-points) and 10 s (bands at 78 k-points) on 16 vCPUs (AMD EPYC).", "Our DFT code, HSE06 single point with band energies (22 atoms, 48 k-points, bands at 2 k-points): 2.2 min on 16 vCPUs (AMD EPYC).", "Our DFT code, r²SCAN single point with band energies (22 atoms, 100 k-points, bands at 4 k-points): 8 s on 16 vCPUs (AMD EPYC).", "Our DFT code, r²SCAN DFPT Γ-point phonons, permittivity and Born charges with their ground state (22 atoms, 72 k-points, further k-points of its own for the field's response): 71 s on 16 vCPUs (AMD EPYC).", "pydefect, finite-size charge corrections, 29 runs: 2 to 13 s each on 4 vCPUs (AMD EPYC), summing to 1.9 min.", "Our DFT code, r²SCAN+rVV10 single point, 7 runs (88 atoms, 1 k-point): from 18 s to 98 s (spin-polarised, charged cell) on 4 vCPUs (Intel Xeon), summing to 7.1 min.", "Our DFT code, r²SCAN+rVV10 single point with band energies, 2 runs (22 atoms, 100 k-points): 24 s (bands at 4 k-points) and 29 s (bands at 14 k-points) on 4 vCPUs (Intel Xeon).", "Its runs, timed or not, include those on the perfect crystal, and any on an element, but not those behind its hull of competing phases."]}}